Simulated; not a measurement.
{"formula": "Ba2CuAu6Ga", "space_group": "R-3m", "property": "optical response and colour of a metal", "method": {"name": "r²SCAN", "program": "dft", "known_error": "In our tests on 21 metals, its reflectance near 633 nm missed the measured one by 4 percentage points in the median, but by 19 to 28 in copper, TiN and AuAl₂, and in an earlier test by 38 in VN."}, "notes": ["The spectrum is that of independent particles, without local fields or spin–orbit coupling. The free electrons' damping isn't calculated, but taken as 0.1 eV. The transitions between bands are smeared by 0.1 eV, and their lifetimes, which would smooth peaks and dips, are left out.", "A reflectance is a flat surface's at normal incidence, and the colour is that of its mirror reflection in daylight. They and ε are means over polarisations. The film is free-standing and has that mean ε, and the sunlight is AM1.5G. The sphere is far smaller than the wavelength, and a value for a range is a mean over photon energy. The dip is the lowest clear local minimum from 390 to 750 nm, and its place is only rough.", "r²SCAN puts the filled d bands of Au too high, so any transitions from them begin too low, in a true metal by some tenths of an eV.", "The lowest plasmon is taken as the first energy at which ε₁ rises through zero with an ε₂ under 2, or under 5 if that zero is sharp. The strongest peak of energy loss can lie far higher. Over 8 eV ε₁ often grazes zero, so the plasmon can be many eV wide, and another zero could have counted. Its energy hasn't been tested against measurement."], "values": {"unscreened_plasma_energy_of_free_electrons_eV": 4.17, "least_unscreened_plasma_energy_over_polarisations_eV": 3.29, "polarisation_of_plasmon_and_onset": "across c", "lowest_plasmon_eV": 9.27, "interband_onset_eV": null, "reflectance_percent": {"450 nm": 47, "550 nm": 58, "633 nm": 51, "650 nm": 50}, "permittivity_at_633_nm": {"ε1": -0.1, "ε2": 17}, "dip_in_reflectance": {"wavelength_nm": 660, "reflectance_percent": 50}, "interband_ε2": {"0.5 eV": 28, "0.75 eV": 29, "1 eV": 29, "1.25 eV": 24, "1.5 eV": 16, "2 eV": 17, "3 eV": 7.7, "5 eV": 5.0}, "plasmonic_quality_−ε1/ε2_at_633_nm": 0.01, "colour_CIELAB": {"L*": 79, "a*": -6, "b*": 7, "C*": 9}, "sunlight_absorbed_by_an_opaque_piece_percent": 42, "daylight_through_a_10_nm_film_percent": 29, "width_of_hyperbolic_range_eV": 0.0, "absorption_of_a_small_sphere_in_water_um2_per_um3": {"400 to 700 nm": 24, "700 to 1350 nm": 7.0}, "mean_interband_ε2_from_800_to_2500_nm": 26}, "structure": {"cell": {"a": 6.858, "c": 17.715}, "sites": [["Ba", "6c", 0, 0, 0.2812], ["Cu", "3a", 0, 0, 0], ["Au", "18h", 0.1396, 0.8604, 0.1086], ["Ga", "3b", 0, 0, 0.5]], "relaxed_in": "r²SCAN", "starting_structure": "a calculated one from the Alexandria database"}, "ground_state": {"method": "r²SCAN", "program": "dft", "energy_above_hull_meV_per_atom": 47, "magnetic_order": "none"}, "notes_on_the_results": {"notes": ["The free electrons' plasma energy is 4.17 eV (4.6 across c and 3.3 along c). The plasmon is given for light polarised across c, where the crystal conducts best. That polarisation's ε₁ first rises through zero at 7.20 eV, but with an ε₂ of 2.7 that is too damped to count as a plasmon. With such a loss a zero counts only if its width is under a fifth of its energy, and this one's width is 6.43 eV. The lowest zero that is sharp, or has little loss, is the plasmon at 9.27 eV.", "For light polarised across c, the ε₂ of the transitions between bands is already over 1 at 0.3 eV, the lowest energy that is looked at, so no onset is given. A clear window, in which it stays under 1 just above the plasmon, is looked for only where the plasmon lies under 5 eV.", "At 633 nm, by axis, ε is −0.91 + 16i across c and 1.5 + 18i along c.", "The absorption of a small sphere of it in water has no strong, clear peak between 0.5 and 5 eV, but rises to 74 μm² per μm³ by 5 eV. The sphere's plasmon needs ε₁ near −3.5 and a small ε₂.", "From 4.08 eV to 5.68 eV, ε₁ is negative for one polarisation and positive for another, and that is the widest of several such stretches. But to count as hyperbolic it has to be larger in size than ε₂ in both, and no such range is 0.05 eV wide. Within that stretch it comes nearest at 5.24 eV, where ε is −0.99 + 4.6i across c and 1.2 + 5.4i along c."]}, "run_times": {"this_property": ["r²SCAN single point with independent-particle optics (10 atoms, 320 k-points, 162 bands, k·p interpolation between the k-points): 2.0 min on 4 vCPUs (AMD EPYC)."]}}